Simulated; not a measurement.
{"formula": "Sc2NiPtGa4", "space_group": "Amm2", "property": "electric field gradients and quadrupole couplings", "method": {"name": "r²SCAN", "program": "our DFT code", "known_error": "These runs use's own PAW data, which differ from the ground state's."}, "notes": ["The gradients are for atoms at rest. Vzz is the tensor's principal value of largest size. A coupling is the size of eQVzz/h, for the isotope's tabulated quadrupole moment Q (Stone, IAEA, INDC(NDS)-0833, 2021). A site's number counts its element's sites in the structure's order.", "Spin–orbit coupling is left out, which can move the gradients at and beside Pt. In our tests it moved some heavy elements' by next to nothing, and Bi's in Bi₂Se₃ by over half.", "We haven't compared a gradient at Pt with measurement, so the known error doesn't cover it."], "caution": "Some of these results are doubtful; see the notes after them.", "structure": {"cell": {"a": 6.49, "b": 4.125, "c": 9.645}, "sites": [["Sc", "2a", 0, 0, 0], ["Sc", "2b", 0.5, 0, 0.1591], ["Ni", "2a", 0, 0, 0.2813], ["Pt", "2b", 0.5, 0, 0.8728], ["Ga", "4c", 0.1919, 0, 0.7094], ["Ga", "4c", 0.2887, 0, 0.4432]], "relaxed_in": "r²SCAN", "starting_structure": "a calculated one from the Open Quantum Materials Database"}, "values": {"sites": {"Sc1": {"Vzz_1e21_V_per_m2": 2.15, "asymmetry": 0.89, "isotope": "45Sc", "quadrupole_coupling_size_MHz": 11.4, "highest_NQR_line_MHz": 2.24}, "Sc2": {"Vzz_1e21_V_per_m2": -3.18, "asymmetry": 0.7, "isotope": "45Sc", "quadrupole_coupling_size_MHz": 16.9, "highest_NQR_line_MHz": 3.44}, "Ni": {"Vzz_1e21_V_per_m2": 2.59, "asymmetry": 0.41, "isotope": "61Ni", "quadrupole_coupling_size_MHz": 10.1, "highest_NQR_line_MHz": 5.21}, "Pt": {"Vzz_1e21_V_per_m2": 13.0, "asymmetry": 0.12, "Vzz_axis": "along a"}, "Ga1": {"Vzz_1e21_V_per_m2": 4.52, "asymmetry": 0.09, "isotope": "69Ga", "quadrupole_coupling_size_MHz": 18.7, "highest_NQR_line_MHz": 9.35}, "Ga2": {"Vzz_1e21_V_per_m2": 4.17, "asymmetry": 0.08, "isotope": "69Ga", "quadrupole_coupling_size_MHz": 17.3, "highest_NQR_line_MHz": 8.64}}}, "ground_state": {"method": "r²SCAN", "program": "our DFT code", "energy_above_hull_meV_per_atom": 11, "magnetic_order": "none"}, "notes_on_the_results": {"notes": ["By Löwdin's projections in our DFT code, Pt's d orbitals hold 8.94 electrons, and dxy + dx²−y² − (dxz + dyz)/2 − dz² is +0.04, with z along the axis of Vzz. These counts move charge from anions to cations, so they compare only between sites with like neighbours, and to about 0.03 electron. A positive imbalance makes Vzz more positive, but uneven p orbitals, which aren't counted, often outweigh it.", "The gradient at Pt is what is left of large parts that cancel.", "The gradient at Ni is less sure than the known error says. In our repeats of gradients over 0.3 × 10²¹ V/m² that passed our other checks, our DFT code's and VASP's sizes differed by over a quarter at 17 of 48 sites of Ni, against 4% of the sites of most other elements.", "At Sc1, Sc2, Ni, Ga1 and Ga2, a coarser mesh of k-points may change the gradient by up to a quarter, or by 0.04 × 10²¹ V/m² where it is small.", "Where the asymmetry is near 1, Vzz's sign and axis say little."]}, "run_times": {"this_property": ["Our DFT code, r²SCAN single point with electric field gradients (8 atoms, 3,240 k-points): 2.7 min on 4 vCPUs (Intel Xeon).", "Our DFT code, r²SCAN single point with electric field gradients on a coarser k-mesh as a check (8 atoms, 1,536 k-points): 1.8 min on 4 vCPUs (Intel Xeon).", "Our DFT code, r²SCAN single point (8 atoms, 750 k-points): 48 s on 4 vCPUs (AMD EPYC).", "Together these used 21 vCPU-minutes."]}}